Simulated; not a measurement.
{"formula": "SrCaPb2Br8", "space_group": "P2/m", "property": "band gap", "method": {"name": "HSE06, without phonons or spin–orbit coupling, but for the values that name the coupling", "program": "dft", "known_error": "In our tests on ten halides of Tl or Pb, HSE06 without spin–orbit coupling missed the measured gap by 0.3 eV on average, either way."}, "notes": ["The change that spin–orbit coupling makes to the gap is from HSE06 made self-consistent with it.", "In our tests on five halides of Tl or Pb, HSE06's gap with the coupling was 0.4 to 1.0 eV narrower than the measured one.", "Coordinates of k are in the reciprocal axes of the conventional cell."], "structure": {"cell": {"a": 6.722, "b": 8.948, "c": 7.049, "beta": 90.24}, "sites": [["Sr", "1a", 0, 0, 0], ["Ca", "1b", 0, 0.5, 0], ["Pb", "2l", 0.5, 0.2554, 0.5], ["Br", "2m", 0.2486, 0, 0.6431], ["Br", "2n", 0.2382, 0.5, 0.6572], ["Br", "4o", 0.247, 0.2611, 0.1444]], "relaxed_in": "r²SCAN+rVV10", "starting_structure": "a calculated one from the Alexandria database"}, "values": {"band_gap_eV": 3.98, "gap_type": "direct", "valence_top_at": "zone-boundary point k = (0.5, 0, 0)", "conduction_bottom_at": "zone-boundary point k = (0.5, 0, 0)", "least_direct_gap_eV": 3.98, "band_gap_with_spin_orbit_eV": 3.33, "least_direct_gap_with_spin_orbit_eV": 3.33}, "ground_state": {"method": "r²SCAN+rVV10", "program": "dft", "energy_above_hull_meV_per_atom": 43, "band_gap_eV": 3.49, "band_gap_with_spin_orbit_eV": 2.86, "magnetic_order": "none"}, "run_times": {"this_property": ["HSE06 single point with band energies, 2 runs (12 atoms): 18 s (8 k-points, bands at 1 k-point) and 27 s (16 k-points, bands at 5 k-points) on 16 vCPUs (Intel Xeon).", "HSE06+SOC single point with band energies (12 atoms, 8 k-points, bands at 1 k-point): 19 s on 16 vCPUs (AMD EPYC).", "Together these used 17 vCPU-minutes."]}}